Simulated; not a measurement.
{"series": "SiF4* → SiF3* + F* on CsCl-type RuSi(110)", "what_changes": "the layer that covers the face", "about": "These values are gathered from the members' own records, and the series may have further members that aren't given here. A pair of members is compared in the methods that have both. The methods disagree on it if two put it in opposite orders, each by more than any stated margin, and it's otherwise too close to tell if one is within that margin. Signs are counted likewise. A percentage is null where the mean size is within the margin. Agreement between methods doesn't show that they're right.", "quantities": [{"quantity": "the top above the free molecule, in eV", "methods_and_checks": ["Plane-wave PAW DFT. rev-vdW-DF2 made the structures and vibrations, from starts that learned potentials proposed, and r²SCAN+rVV10, optB88-vdW and RPBE are single points on those structures. optB88-vdW is close kin to rev-vdW-DF2, so their agreement shows little. RPBE has no dispersion, so it binds large fragments too weakly, to the slab and to each other. A star marks what is adsorbed. Energies are electronic, with no zero-point energy unless they say so. PET-MAD ran with D3 dispersion. A covered cell keeps its whole layer, and no barrier to getting through that is counted. Against 15 barriers of small molecules on Ru, Rh, Ir and NiAl, derived from measurements (three are those of functionals that match molecular beams, one of them RPBE), the mean absolute error was 0.41 eV (46% of the mean size) in rev-vdW-DF2, 0.50 (55%) in r²SCAN+rVV10, 0.35 (39%) in optB88-vdW and 0.16 (18%) in RPBE. On average rev-vdW-DF2 put the 7 from the gas 0.56 eV (77%) too low, the 5 splittings on the surface 0.29 eV (31%) too low and the 3 recombinations 0.28 eV (22%) too high. In rev-vdW-DF2, 29 differences between them of over 0.2 eV (0.87 on average) were 58% off, and 86% had the right sign. So rev-vdW-DF2 missed our pass mark (0.2 eV and 25%, with differences under 50% off and 85% right in sign). RPBE met it. Trends between faces are barely tested. No measured case had a halogen, a precursor or a large ligand, or was on Mo or a silicide. That check is of clean faces. Among spectators only two values were checked, water's binding among O on Ru and CO's barrier to burning among O on Rh (with 0.44 of a layer, against the measured 0.5), and the mean absolute error was 0.18 eV (20% of the mean size) in rev-vdW-DF2, 0.33 (37%) in r²SCAN+rVV10, 0.18 (21%) in optB88-vdW and 0.27 (30%) in RPBE. These are too few for a pass."], "members": [{"member": "none", "rev-vdW-DF2": 0.67, "r²SCAN+rVV10": 0.66, "optB88-vdW": 0.61, "RPBE": 1.4}, {"member": "Cl*, 3 in the cell, or 3.1 a nm²", "note": "The reactants are still whole on both sides of this saddle, so it only changes how they're bound.", "rev-vdW-DF2": 0.59, "r²SCAN+rVV10": 0.49, "optB88-vdW": 0.52, "RPBE": 1.32}, {"member": "F*, 12 in the cell, or 12.3 a nm²", "note": "Its own record lists doubts. ", "rev-vdW-DF2": 1.74, "r²SCAN+rVV10": 1.54, "optB88-vdW": 1.74, "RPBE": 3.0}, {"member": "Si*, 14 in the cell, or 14.4 a nm²", "note": "Its own record lists doubts.", "rev-vdW-DF2": 0.74, "r²SCAN+rVV10": 0.81, "optB88-vdW": 0.66, "RPBE": 1.46}], "agreement": {"margin": 0.05, "all methods but RPBE": {"on_each_member's_sign": {"agree": 4, "disagree": 0}, "on_each_pair's_order": {"agree": 5, "disagree": 0, "too_close_to_tell": 1}}, "all methods": {"on_each_member's_sign": {"agree": 4, "disagree": 0}, "on_each_pair's_order": {"agree": 5, "disagree": 0, "too_close_to_tell": 1}}, "r²SCAN+rVV10 against rev-vdW-DF2": {"on_each_member's_sign": {"agree": 4, "disagree": 0}, "on_each_pair's_order": {"agree": 6, "disagree": 0}, "mean_difference": -0.06, "mean_absolute_difference_as_percent_of_the_mean_size": 10.2, "mean_absolute_difference_in_changes_between_members_as_percent_of_their_mean_size": 25.6}, "optB88-vdW against rev-vdW-DF2": {"on_each_member's_sign": {"agree": 4, "disagree": 0}, "on_each_pair's_order": {"agree": 5, "disagree": 0, "too_close_to_tell": 1}, "mean_difference": -0.0525, "mean_absolute_difference_as_percent_of_the_mean_size": 5.6, "mean_absolute_difference_in_changes_between_members_as_percent_of_their_mean_size": 7.1}, "RPBE against rev-vdW-DF2": {"on_each_member's_sign": {"agree": 4, "disagree": 0}, "on_each_pair's_order": {"agree": 6, "disagree": 0}, "mean_difference": 0.86, "mean_absolute_difference_as_percent_of_the_mean_size": 92.0, "mean_absolute_difference_in_changes_between_members_as_percent_of_their_mean_size": 46.0}}}]}